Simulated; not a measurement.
{"formula": "In3AlAs4", "space_group": "P-43m", "property": "a dopant's or impurity's charge states, levels and formation energy", "of": {"defect": "Er on Al's site"}, "series": ["Guests on Al's site in In3AlAs4 (P-43m)", "Er on Al's site in different crystals"], "results": {"r²SCAN+rVV10": {"method": {"name": "r²SCAN+rVV10 supercell at one k-point, searched from several starting structures in PBEsol, corrected for its size, and set against HSE06's band edges, with the energies of the states that are stable or nearly so from a larger supercell of 96 atoms at four k-points, with the 4f electrons of Er held in the core, as many as Er³⁺ has", "program": "VASP 6.6.1 for the supercells and the alignment of the band edges, and our DFT code for the host's permittivities, gap in HSE06 and competing phases, with our own scripts for the search, the relaxations and the size correction", "known_error": "As it's run here, against 16 measured levels of s and p elements on a site (12 in Si or Ge), this method was 0.09 eV off on average, or 7% of the gap (34% at worst), where guessing mid-gap is 31% off. That passed our mark. It gave no value for 2 more. The tests of the method as it's run here weren't blind: the calculation, and our rules for which values count, were refined after results on those cases had been seen, though nothing was fitted to them. Any level at which the 4f shell of Er gains or loses an electron is missing, and so is any charge that needs one. Formation energies were checked only for 8 interstitial 3d metals in Si, and were 0.43 eV (16%) from measured ones on average, and mostly too low.", "formation_energies": "They are VASP's, all raised by 0.04 eV, which is our DFT code's difference from it on single points at a charge of 0, each with its own elements. That is because VASP's PAW files here are lighter."}, "values": {"host_band_gap_in_HSE06_eV": 1.04, "stable_charges": [0], "transition_levels": [], "formation_energy_with_fermi_level_at_valence_band_top_eV": {"0": 1.58}, "formation_energy_with_fermi_level_in_mid_gap_eV": 1.58, "growth_for_these_energies": {"favours_the_defect": "most", "chemical_potentials_from_elements_at_0_K_eV": {"Er": -2.84, "Al": -0.49}, "in_equilibrium_with": ["the phases into which the crystal would decompose, in its place", "solid AlAs from the Materials Project", "solid ErAs from the Materials Project"]}}, "bader_charges": {"method": "Bader's partition of r²SCAN+rVV10's density in our DFT code, on VASP's structures and spins, in units of e. They are usually much smaller than formal charges.", "by_the_cell's_charge": {"0": {"guest": 1.73, "atom_that_it_replaces": 2.08, "nearest_neighbours": [{"element": "As", "count": 4, "mean_charge": -1.08, "in_the_perfect_crystal": -1.15}]}}}, "second_code": {"method": "Our DFT code repeated the stable states in r²SCAN+rVV10 as single points on VASP's structures and spins, with its own PAW files and its own energies of the elements. It then searched each for a lower electronic state, with the spin free and the atoms held. The structures, the band edges, any change in a larger supercell and any hydrogen-like estimate are taken from the first calculation, so those aren't checked.", "formation_energy_from_the_elements_in_mid_gap": {"VASP_eV": -0.8, "dft_eV": -0.76, "difference_as_percent": 4.4}, "search_by_charge": {"0": "It found no state more than 0.05 eV lower."}}}, "HSE06": {"method": {"name": "HSE06 supercell at one k-point, with the atoms relaxed from where r²SCAN+rVV10 left them after a search in PBEsol, and corrected for its size, with r²SCAN+rVV10's changes of energy in a larger supercell of 96 atoms at four k-points, with the 4f electrons of Er held in the core, as many as Er³⁺ has", "program": "Our DFT code, after the semilocal runs in VASP 6.6.1, with our own scripts for the search, the relaxations and the size correction", "known_error": "As it's run here, against 18 measured levels of s and p elements on a site (13 in Si or Ge), this method was 0.08 eV off on average, or 9% of the gap (36% at worst), and mostly too high, where guessing mid-gap is 32% off. That passed our mark. The tests of the method as it's run here weren't blind: the calculation, and our rules for which values count, were refined after results on those cases had been seen, though nothing was fitted to them. Any level at which the 4f shell of Er gains or loses an electron is missing, and so is any charge that needs one."}, "values": {"host_band_gap_eV": 1.04, "stable_charges": [0], "transition_levels": []}}, "DD-RSH-CAM": {"method": {"name": "DD-RSH-CAM supercell at one k-point, with the atoms relaxed from where r²SCAN+rVV10 left them after a search in PBEsol, and corrected for its size, with r²SCAN+rVV10's changes of energy in a larger supercell of 96 atoms at four k-points, with the 4f electrons of Er held in the core, as many as Er³⁺ has", "program": "Our DFT code, after the semilocal runs in VASP 6.6.1, with our own scripts for the search, the relaxations and the size correction", "known_error": "As it's run here, against 16 measured levels of s and p elements on a site (13 in Si or Ge), this method was 0.10 eV off on average, or 10% of the gap (42% at worst), and mostly too high, where guessing mid-gap is 31% off. That passed our mark. It gave no value for 2 more. The tests of the method as it's run here weren't blind: the calculation, and our rules for which values count, were refined after results on those cases had been seen, though nothing was fitted to them. Any level at which the 4f shell of Er gains or loses an electron is missing, and so is any charge that needs one."}, "values": {"host_band_gap_eV": 1.15, "stable_charges": [0], "transition_levels": []}}}, "agreement": "The functionals r²SCAN+rVV10, HSE06 and DD-RSH-CAM agree that this defect stays neutral, with no donor or acceptor level. These results aren't independent: the hybrids start from r²SCAN+rVV10's structures and spins, or from each other's, and try no other charge, and r²SCAN+rVV10 takes HSE06's band edges.", "formation_energy_from_the_elements_in_mid_gap": {"about": "The guest comes from its element at 0 K, and any atom that it replaces returns to its own, so no compound limits their chemical potentials. The Fermi level is in the middle of HSE06's gap, and each method has its own lowest charge there. The elements have r²SCAN's structures and magnetic orders in each method, but for weak moments and moves worth under 0.05 eV, and any change that r²SCAN found in a larger supercell is added in each. Unless it's noted otherwise, the r²SCAN and rev-vdW-DF2 values are VASP's, shifted by our DFT code's difference from it on single points in r²SCAN. The HSE06 value comes from the same code and supercells as its levels, with no dispersion forces. The rev-vdW-DF2 value comes from single points in VASP on r²SCAN's structures and spins, at each charge within 0.5 eV of the lowest in r²SCAN. HSE06's and rev-vdW-DF2's formation energies haven't been checked against measurements. The 4f electrons of Er are held in the core, in the metal too, which may move all these values alike by some tenths of an eV.", "r²SCAN+rVV10": {"program": "VASP, shifted towards our DFT code", "charge": 0, "energy_eV": -0.76}, "HSE06": {"program": "our DFT code", "charge": 0, "energy_eV": -0.65, "by_charge_with_fermi_level_at_valence_band_top_eV": {"0": -0.65}}, "rev-vdW-DF2": {"program": "VASP, shifted towards our DFT code", "charge": 0, "energy_eV": -0.28}, "agreement": {"on_the_sign": "they agree", "spread_eV": 0.48, "spread_as_percent_of_the_mean_size": 85}}, "explaining_quantities": {"about": "These are for the first supercell, and the charges that came out stable, except those whose energy is only an estimate. Each functional relaxes from the last one's structure, and stops once it's predicted to gain under 8 meV more (16 in r²SCAN, after its first step), so distances may be a few hundredths of an Å off its own minimum, or still the last one's. One k-point can split bonds that should be equal, by as much as 6% for a soft centre in a narrow gap, and so a splitting of that size doesn't show a real distortion. A guest's move off its site may be false too. Orbitals are Kohn–Sham ones at the supercell's one k-point, which misses the band edges, and count from that functional's own valence-band top with no correction for the cell's charge, so they aren't transition levels. The nearest atoms needn't all be bonded.", "host_band_edges_on_r²SCAN+rVV10's_structure_with_the_mean_potentials_aligned": {"r²SCAN+rVV10": {"valence_band_top_eV": 0.0, "conduction_band_bottom_eV": 0.74}, "HSE06": {"valence_band_top_eV": -0.17, "conduction_band_bottom_eV": 0.87}}, "host_static_permittivity_in_r²SCAN_principal_values": [13.6, 13.6, 13.6], "r²SCAN+rVV10": {"moments_and_shares": "within VASP's atomic spheres", "nearest_atoms_of_the_replaced_atom_Å": {"As": [2.48, 2.48, 2.48, 2.48]}, "by_charge": {"0": {"no_atom_moved_in_this_functional": true, "nearest_atoms_Å": {"As": [2.72, 2.72, 2.72, 2.72]}, "guest_off_its_site_Å": 0.03, "largest_move_of_a_host_atom_Å": 0.26, "the_cell's_moment_μB": 0, "highest_filled_orbital": {"eV": -0.48, "percent_on_the_guest": 7}, "lowest_empty_orbital": {"eV": 2.03, "percent_on_the_guest": 6}}}}, "HSE06": {"moments_and_shares": "Hirshfeld's and Voronoi's, in our DFT code", "nearest_atoms_of_the_replaced_atom_Å": {"As": [2.48, 2.48, 2.48, 2.48]}, "by_charge": {"0": {"nearest_atoms_Å": {"As": [2.75, 2.75, 2.75, 2.75]}, "guest_off_its_site_Å": 0.02, "largest_move_of_a_host_atom_Å": 0.28, "the_cell's_moment_μB": 0, "highest_filled_orbital": {"eV": -0.52, "percent_on_the_guest": 2}, "lowest_empty_orbital": {"eV": 2.38, "percent_on_the_guest": 3}}}}, "DD-RSH-CAM": {"moments_and_shares": "Hirshfeld's and Voronoi's, in our DFT code", "nearest_atoms_of_the_replaced_atom_Å": {"As": [2.48, 2.48, 2.48, 2.48]}, "by_charge": {"0": {"nearest_atoms_Å": {"As": [2.75, 2.75, 2.75, 2.75]}, "guest_off_its_site_Å": 0.02, "largest_move_of_a_host_atom_Å": 0.29, "the_cell's_moment_μB": 0, "highest_filled_orbital": {"eV": -0.51, "percent_on_the_guest": 3}, "lowest_empty_orbital": {"eV": 2.42, "percent_on_the_guest": 4}}}}}, "structure": {"host": {"relaxed_in": "r²SCAN+rVV10", "relaxed_by": "our DFT code", "cell": {"a": 5.973}, "sites": [["In", "3c", 0, 0.5, 0.5], ["Al", "1a", 0, 0, 0], ["As", "4e", 0.2392, 0.2392, 0.2392]], "starting_structure": "an ordered model of a disordered alloy, made by putting other elements into a structure from the Materials Project or the Crystallography Open Database and relaxing it with the learned potential PET-OMat"}, "defect_in_r²SCAN+rVV10": {"supercell_vectors_Å": [[-5.973, -5.973, 5.973], [-5.973, 5.973, 5.973], [-5.973, 0.0, -11.945]], "the_16_nearest_atoms_from_the_guest_by_charge_Å": {"0": [["As", -1.55, -1.62, 1.54], ["As", 1.58, 1.55, 1.57], ["As", -1.56, 1.55, -1.59], ["As", 1.55, -1.6, -1.56], ["In", -3.03, -0.05, 3.0], ["In", -3.04, 3.01, -0.03], ["In", 0.02, 3.03, 3.04], ["In", 3.05, 3.02, 0.0], ["In", 3.04, -0.05, -3.03], ["In", 3.05, -0.02, 3.03], ["In", 0.0, 3.02, -3.06], ["In", -3.04, -0.02, -3.05], ["In", 0.0, -3.08, 3.03], ["In", 3.04, -3.08, -0.02], ["In", -3.04, -3.08, -0.01], ["In", 0.01, -3.07, -3.06]]}}}, "notes": {"on all the methods": ["Charges from +2 to −2 were calculated, in a supercell of 48 atoms whose images lie 10.3 Å apart. There, at one mean-value k-point, away from Γ, VASP relaxed 23 defect structures with PBEsol, and then, with r²SCAN+rVV10, the best at each charge that the defect held. A relaxation stops, often at its first step in the second functional, once it is predicted to gain under 4 meV more in the first or 8 meV in the second (16 after its first step), and that gain is counted. One that runs out of steps may have up to 50 meV left. The size correction (after Kumagai and Oba) uses a static permittivity of 13.6. Of the structures in PBEsol, 4 began from random distortions, at a charge of 0. Where PBEsol left other forms near the best there, the lowest few were relaxed in r²SCAN+rVV10 too. Last, two in PBEsol began from the best structure of a nearby charge. That stage found no clearly lower state that is counted.", "The 4f electrons of Er are held in the core, so any band edge, level or trapping that they would bring is left out.", "An electron that might trap itself beside it wasn't sought.", "Only the nearest neighbours are listed, so longer bonds may be left out.", "Every value leaves out spin–orbit coupling, which in r²SCAN+rVV10 narrows the host's gap by 0.10 eV (14%).", "The host was relaxed with its symmetry kept. On a coarser k-mesh that both codes took, VASP's gap with the supercell's PAW files differs from our DFT code's in HSE06 by −0.013 eV (−1.3%), and in DD-RSH-CAM by −0.074 eV (−6.4%). The conduction-band bottom is set by our DFT code's gap, so depths below it from VASP's cells would change by as much against VASP's own.", "DD-RSH-CAM's share of exact exchange comes from the electronic permittivity in r²SCAN, and wasn't made self-consistent. Fitted to the screening in the random-phase approximation on r²SCAN's bands, its inverse range is 1.17 Å⁻¹.", "The search can still miss a lower structure. In 91 settled defects of a random sample, twelve further random starting structures at each charge that they held lowered the least energy at some Fermi level by over 0.1 eV in 11, in r²SCAN's first supercell. The median of those falls was 0.4 eV (17% of the gap), and the largest 1.9 eV. Counting unstable charges too, 27 of 424 states fell by over 0.1 eV. This record's values include no such further random structures.", "To scale any error here, 0.1 eV is 9.6% of this crystal's gap in HSE06. The tests and other runs of ours that the methods' notes cite mostly used earlier builds of the programs."], "on r²SCAN+rVV10": ["Aligned by the mean electrostatic potential, HSE06's valence-band top lies 0.17 eV below r²SCAN+rVV10's, and its conduction-band bottom 0.13 eV above r²SCAN+rVV10's, whose gap is 0.74 eV with the supercell's settings. Unless it is said below, a deep level stays put while those edges move, so its depth changes by that edge's shift.", "With r²SCAN+rVV10, VASP also relaxed the states that are stable or nearly so in a larger supercell, of 96 atoms whose images lie 14.6 Å apart, and corrected them likewise. That changed their energies by −0.03 eV at 0. In that cell they and the perfect crystal were last relaxed with four k-points in place of one, which by itself changed their energies by up to 0.04 eV. The results include those changes, while the structures are the first cell's. Any other charge takes the change of the nearest one that was repeated. Counting from the valence-band top, the first cell alone gave no level in the gap.", "The defect is neutral at every Fermi level, with no level in the gap.", "At a charge of 0, it has 4 As at 2.72 Å, where Al had 4 As at 2.47 Å.", "These energies put the crystal 8 meV per atom above its competing phases of other formulas, which is within the functional's error, so it is taken as level with them, which narrows the chemical potentials' range or fixes them.", "With the Fermi level at the valence-band top, the formation energy is 3.64 eV at a charge of +2 and 5.97 eV at −2. By these runs those charges are never stable, and in a larger cell the defect may not keep them.", "The chemical potentials rest on energies at 0 K in r²SCAN+rVV10, by our DFT code, of the elements, the host and any competing phases, each relaxed within its symmetry and searched for lower magnetic states in small cells. Those phases were picked from lists of known and predicted crystals by earlier calculations and learned potentials' estimates, so one may have been missed. Unmeasured cells that seem to be only the host with a little of the guest weren't counted.", "The formation energy depends only on the difference between the two chemical potentials, and other pairs may give the same.", "In our DFT code's runs too the 4f electrons of Er were held in the core, which can put a potential that is counted from the metal some tenths of an eV off."], "on HSE06": ["Our DFT code then relaxed the perfect cell and three of the defect's structures in HSE06, on the same lattice but without dispersion forces. The perfect cell's atoms hardly moved. The valence-band top and the gap of 1.04 eV are HSE06's by our DFT code for the crystal's own cell, whose atoms were relaxed likewise, but on a k-mesh and with its symmetry kept. That hardly changed the gap.", "At each structure's end our DFT code searched for a lower electronic state, with the net spin free. The atoms were held in that search, so it can miss a state that is lower only once they have moved. For the states that count it found none more than 0.03 eV lower.", "With r²SCAN+rVV10, VASP also relaxed the states that are stable or nearly so in a larger supercell, of 96 atoms whose images lie 14.6 Å apart, and corrected them likewise. That changed their energies by −0.03 eV at 0. In that cell they and the perfect crystal were last relaxed with four k-points in place of one, which by itself changed their energies by up to 0.04 eV. HSE06 wasn't run in that cell, and its energies at those charges are given the same changes. Any other charge takes the change of the nearest one that was repeated.", "The defect is neutral at every Fermi level, with no level found in the gap. No positive state was found to be stable in the gap. No negative state was found to be stable in the gap.", "Counting from the valence-band top, the study from r²SCAN+rVV10's energies, in the same gap, has no level in the gap.", "At a charge of 0, it has 4 As at 2.75 Å, where Al had 4 As at 2.47 Å.", "The defect's own relaxation in HSE06 gained 0.04 eV at +2, 0.01 eV at 0 and 0.01 eV at −2."], "on DD-RSH-CAM": ["Our DFT code then relaxed the perfect cell and three of the defect's structures in DD-RSH-CAM, on the same lattice but without dispersion forces. The perfect cell's atoms hardly moved. The valence-band top and the gap of 1.15 eV are DD-RSH-CAM's by our DFT code for the crystal's own cell, whose atoms were relaxed likewise, but on a k-mesh and with its symmetry kept. That hardly changed the gap. DD-RSH-CAM's share of exact exchange falls from 100% at short range to 9% at long range, which is the inverse of the crystal's electronic permittivity, and is half way between at 0.4 Å.", "At each structure's end our DFT code searched for a lower electronic state, with the net spin free. The atoms were held in that search, so it can miss a state that is lower only once they have moved. For the states that count it found none more than 0.03 eV lower.", "With r²SCAN+rVV10, VASP also relaxed the states that are stable or nearly so in a larger supercell, of 96 atoms whose images lie 14.6 Å apart, and corrected them likewise. That changed their energies by −0.03 eV at 0. In that cell they and the perfect crystal were last relaxed with four k-points in place of one, which by itself changed their energies by up to 0.04 eV. DD-RSH-CAM wasn't run in that cell, and its energies at those charges are given the same changes. Any other charge takes the change of the nearest one that was repeated.", "The defect is neutral at every Fermi level, with no level found in the gap. No positive state was found to be stable in the gap. No negative state was found to be stable in the gap.", "Counting from the valence-band top, the study from r²SCAN+rVV10's energies, in HSE06's gap of 1.0 eV, has no level in the gap.", "At a charge of 0, it has 4 As at 2.75 Å, where Al had 4 As at 2.47 Å.", "The defect's own relaxation in DD-RSH-CAM gained 0.01 eV at +2, 0.01 eV at 0 and 0.01 eV at −2."]}, "run_times": ["HSE06 single point, with a search for lower states, in our DFT code (48 atoms): 328 s on 8 vCPUs (Intel Xeon).", "HSE06 relaxation, with a search for lower states, in our DFT code, 4 runs (48 atoms): 334 to 985 s each on 8 vCPUs (AMD EPYC, Intel Xeon).", "HSE06 band edges of the host in our DFT code, 2 runs (8 atoms): 13 s each on 16 vCPUs (AMD EPYC).", "HSE06 relaxation of the host's own cell in our DFT code (8 atoms): 22 s on 8 vCPUs (Intel Xeon).", "DD-RSH-CAM single point, with a search for lower states, in our DFT code (48 atoms): 418 s on 8 vCPUs (Intel Xeon).", "DD-RSH-CAM relaxation, with a search for lower states, in our DFT code, 4 runs (48 atoms): 417 to 1,059 s each on 8 vCPUs (Intel Xeon).", "DD-RSH-CAM band edges of the host in our DFT code, 2 runs (8 atoms): 14 to 25 s each on 16 vCPUs (AMD EPYC, Intel Xeon).", "DD-RSH-CAM relaxation of the host's own cell in our DFT code (8 atoms): 57 s on 8 vCPUs (Intel Xeon).", "HSE06 single point of a reference in our DFT code, 2 runs (1 to 2 atoms): 11 to 21 s each on 8 vCPUs (AMD EPYC).", "r²SCAN+rVV10 single point, with a search for lower states, in our DFT code, 2 runs (48 atoms): 81 to 138 s each on 8 vCPUs (Intel Xeon).", "r²SCAN+rVV10 single point of a reference in our DFT code, 2 runs (1 to 2 atoms): 3 to 5 s each on 8 vCPUs (AMD EPYC)."]}